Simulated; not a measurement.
{"formula": "Rb3Tl2I5", "space_group": "C2/m", "property": "orbital make-up of the electronic states", "method": {"name": "r²SCAN+rVV10, with Löwdin's projections of the states", "program": "our DFT code", "known_error": "In our tests on 61 crystals, our DFT code and VASP agreed within 0.05 eV on a centre and 1 point on a share nine times in ten, but another choice of orbitals often changes a share by 10 to 60% of itself, and typically moves a centre by 0.1 eV, or by 0.3 for an early metal's d and 0.7 for a metal's p."}, "notes": ["Our DFT code projects the states on free atoms' orbitals, made orthogonal by Löwdin's method, and our own script averages over energy, so counts and shares are approximate.", "A shell's centre is the mean energy of the middle 80% of its filled states, over all its element's atoms, and its marks are the means around their 10% and 90% points. Its count includes its share of the bonds, so a formally empty shell has one too.", "Energies are from the valence-band top, and states are counted down to −17 eV. A shell may have gaps between its marks, so its centre is a mean and needn't be a level. Weight in a distant band can pull a mark far out, and the centre too.", "The shares of the highest filled and the lowest empty state are means over any states that are degenerate with them. Those within 0.3 eV can differ, since a flatter band nearby can outweigh that state.", "The rest of the states lies in shells that aren't named, such as most elements' outer s, or in no orbital, as between the atoms. Most metals' empty p shells aren't projected on, so their neighbours' counts and shares take in part of that weight.", "These states are calculated without spin–orbit coupling, which would split I 5p, Rb 4p and Tl 6p.", "The remaining notes are on the crystal's structure and ground state.", "Without spin–orbit coupling, the gap in r²SCAN+rVV10 of a halide of Tl or Pb is typically about 10% too narrow.", "With spin–orbit coupling a gap in r²SCAN+rVV10 is usually too narrow, so it needn't be nearer the real one than the gap without."], "values": {"filled_shells": {"Rb 4p": {"electrons_per_atom": 6.0, "centre_eV": -9.96, "lower_mark_eV": -10.1, "upper_mark_eV": -9.8}, "Tl 6s": {"electrons_per_atom": 2.0, "centre_eV": -3.74, "lower_mark_eV": -4.5, "upper_mark_eV": -0.2}, "Tl 6p": {"electrons_per_atom": 0.9, "centre_eV": null, "lower_mark_eV": null, "upper_mark_eV": -1.0}, "I 5p": {"electrons_per_atom": 5.5, "centre_eV": -1.1, "lower_mark_eV": -1.9, "upper_mark_eV": -0.5}}, "shares_within_0.3_eV_of_the_valence_band_top_percent": {"I 5p": 74, "Tl 6s": 23, "Tl 6p": 1, "the rest": 2}, "shares_within_0.3_eV_of_the_conduction_band_bottom_percent": {"Tl 6p": 77, "I 5p": 5, "the rest": 18}, "shares_of_the_highest_filled_state_percent": {"I 5p": 74, "Tl 6s": 24, "Tl 6p": 1, "the rest": 2}, "shares_of_the_lowest_empty_state_percent": {"Tl 6p": 81, "I 5p": 2, "Tl 6s": 1, "the rest": 16}}, "structure": {"cell": {"a": 16.777, "b": 5.072, "c": 12.377, "beta": 119.38}, "sites": [["Rb", "2a", 0, 0, 0], ["Rb", "4i", 0.2038, 0, 0.7958], ["Tl", "4i", 0.4021, 0, 0.5961], ["I", "2c", 0, 0, 0.5], ["I", "4i", 0.1962, 0, 0.3111], ["I", "4i", 0.402, 0, 0.1075]], "relaxed_in": "r²SCAN+rVV10", "starting_structure": "a calculated one from the Alexandria database"}, "ground_state": {"method": "r²SCAN+rVV10", "program": "our DFT code", "energy_above_hull_meV_per_atom": 13, "magnetic_order": "none"}, "notes_on_the_results": {"notes": ["Part of Tl 6p lies far down, among the s bands, which pull its lower mark down to −11.4 eV, and can pull its centre too, which comes out at −2.80 eV, so neither is given as a value.", "The highest energy at which Rb 4p holds most of the states is −9.73 eV, and the next band begins 5.15 eV above that."]}, "run_times": {"this_property": ["Our DFT code, r²SCAN+rVV10 single point with density of states (10 atoms, 6×6×6 k-mesh, 12×12×12 k-mesh for the density of states): 72 s on 16 vCPUs (AMD EPYC)."]}}